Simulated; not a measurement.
{"material": "amorphous Al₄₄Hf₂₅Y₁₇Ti₁₄ oxide", "family": "amorphous high-κ oxides", "design": {"base": "Al", "second": "Hf", "second_percent": 25, "third": "Ti", "third_percent": 14, "fourth": "Y", "fourth_percent": 17, "nitrogen": 0}, "nominal_atomic_percent": {"Al": 16.33, "Hf": 9.28, "O": 62.89, "Ti": 5.19, "Y": 6.31}, "method": "The learned potential PET-MAD-S 1.6 cooled 6 melts of about 97 atoms (starting temperature 3800 to 4200 K) at 85 to 93 K/ps, with its pressure corrected to DFT's, to 45% of their starting temperature, and then to 300 K in a few ps. r²SCAN+rVV10 then relaxed each glass's atoms and volume at 0 K. Springs kept the hot anions from pairing. So fast a quench leaves more disorder than a real glass has, and the composition may really crystallise or unmix. VASP then calculated the cells in r²SCAN+rVV10 at one k-point, without spin. A cell counts as relaxed if no force is over 0.15 eV/Å. A learned potential proposes how the ions follow a strain or a field, and directions in which it slides are pinned. That can leave one cell's modulus a fifth too high. The moduli are Voigt's averages, an upper bound. Neighbours are counted within 1.32 times the cation's usual distance to its three nearest anions, and their means are over the cations. The mean bond length averages each kind of bond's median. The formation energy is from the elements' crystals and molecules, whose runs had their own cutoff and k-meshes, with no correction. The electrons' responses are plain r²SCAN's. The spectrum is of independent electrons on a finer mesh, with the empty bands raised by HSE06's shift. Tauc's line is fitted where α is 30,000 to 200,000 per cm, and no gap is given where it ends well below the cells' lowest transitions. The index is at 633 nm, from ε∞ in a finite field, with that spectrum's dispersion.", "check_against_measurements": {"summary": "Against measurements on dense films and bulk glasses of oxides and oxynitrides, this method's mean error, and its root-mean-square error in a change, were: density 1% low and 5% (45 cases); Young's modulus 18% low and 21% (29 cases); index 1% high and 3% (34 cases); dielectric constant κ 3% low and 37% (76 cases); Tauc gap 13% low and 23% (31 cases, and 1 with no value). Over amorphous materials of all sorts, they were 1% high and 2% for 50 bond lengths, and 1% high and 13% for 53 coordination numbers. No formation energy or thermal conductivity was compared.", "properties": {"density": {"bar": "met", "least_change_taken_as_resolved": "12%"}, "Young's modulus": {"bar": "missed, with an error in a change of 21% (23% among films), against a bar of 11% and 64% for predicting no change", "least_change_taken_as_resolved": "26%"}, "refractive index": {"bar": "missed, with an error in a change of 4.1% among films, against a bar of 3.5% and 19% for predicting no change", "least_change_taken_as_resolved": "7%"}, "dielectric constant κ": {"bar": "missed, with an error in a change of 37% (45% among films), against a bar of 15% and 90% for predicting no change", "least_change_taken_as_resolved": "57%"}, "Tauc gap": {"bar": "missed, with an error in a change of 23%, against a bar of 9% and 39% for predicting no change", "least_change_taken_as_resolved": "26%"}, "mean bond length": {"bar": "missed, with an error in a change of 2.7% among films, against a bar of 2% and 22% for predicting no change", "least_change_taken_as_resolved": "4%"}, "mean coordination number": {"bar": "missed, with an error in a change of 13% (15% among films), against a bar of 10% and 69% for predicting no change", "least_change_taken_as_resolved": "17%"}}}, "density_g_per_cm3": {"mean": 5.435, "standard_error": 0.066, "cells": 6}, "youngs_modulus_gpa": {"mean": 133.329, "standard_error": 5.026, "cells": 6}, "refractive_index": {"mean": 1.936, "standard_error": 0.014, "cells": 4}, "static_dielectric_constant": {"mean": 14.736, "standard_error": 0.687, "cells": 4}, "tauc_gap_ev": {"mean": 4.46, "standard_error": 0.107, "cells": 4}, "mean_coordination": {"mean": 5.519, "standard_error": 0.034, "cells": 6}, "mean_bond_length_angstrom": {"mean": 2.015, "standard_error": 0.002, "cells": 6}, "formation_energy_ev_per_atom": {"mean": -3.477, "standard_error": 0.006, "cells": 6}, "reuss_lower_bound_on_youngs_modulus_gpa": 124.266, "neighbours": {"Al": {"O": {"number": 4.642, "median_distance_angstrom": 1.814}}, "Hf": {"O": {"number": 6.148, "median_distance_angstrom": 2.092}}, "O": {"Al": {"number": 1.205, "median_distance_angstrom": 1.814}, "Hf": {"number": 0.907, "median_distance_angstrom": 2.092}, "Ti": {"number": 0.437, "median_distance_angstrom": 1.923}, "Y": {"number": 0.708, "median_distance_angstrom": 2.317}}, "Ti": {"O": {"number": 5.333, "median_distance_angstrom": 1.923}}, "Y": {"O": {"number": 7.0, "median_distance_angstrom": 2.317}}}, "spectrum": {"note": "Near and below the gap it includes the defect states that so fast a quench leaves.", "photon_energy_ev": [3.5, 4.0, 4.5, 5.0, 5.5, 6.0, 6.5, 7.0, 7.5], "epsilon_2": [0.0, 0.001, 0.014, 0.197, 0.702, 1.32, 1.474, 1.803, 2.542]}, "notes_on_the_results": {"remarks": ["HSE06's highest filled and lowest empty levels at Γ, which may be a defect's, lie 3.92, 4.35, 4.62, 4.19 eV apart in the cells. It puts the six levels on each side of the gap 1.28 eV further apart, on average, than r²SCAN does.", "Tauc's line is fitted to the cells' mean r²SCAN spectrum of independent electrons, raised by that much, where α is 30,000 to 200,000 cm⁻¹. α first reaches 10,000 cm⁻¹ at 4.85 eV and 100,000 cm⁻¹ at 5.60 eV.", "The cells' own indices are 1.965, 1.949, 1.927, 1.902, and those cells' mean density is 5.409 g/cm³."]}, "run_times": ["melt and quench on the learned potential PET-MAD-S 1.6 (with VASP's single points, to correct its pressure), 6 runs (97 atoms): 4,482 to 5,100 s each on 4 vCPUs (Intel Xeon).", "r²SCAN+rVV10 relaxation in VASP, 6 runs (97 atoms): 305 to 588 s each on 16 vCPUs (AMD EPYC, Intel Xeon).", "r²SCAN response to a field in VASP, 4 runs (97 atoms): 930 to 1,749 s each on 16 vCPUs (AMD EPYC, Intel Xeon).", "r²SCAN+rVV10 force constants in VASP, 4 runs (97 atoms): 442 to 838 s each on 16 vCPUs (AMD EPYC, Intel Xeon).", "r²SCAN+rVV10 elastic constants in VASP, 6 runs (97 atoms): 875 to 2,171 s each on 16 vCPUs (AMD EPYC, Intel Xeon).", "HSE06 levels in VASP, 4 runs (97 atoms): 175 to 341 s each on 16 vCPUs (AMD EPYC, Intel Xeon).", "r²SCAN optical spectrum in VASP, 4 runs (97 atoms): 626 to 1,189 s each on 16 vCPUs (AMD EPYC)."]}